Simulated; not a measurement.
{"formula": "Ca3CdS4", "space_group": "P4/mmm", "property": "Bader charges", "method": {"name": "r²SCAN, with Bader's analysis of the density", "program": "our DFT code", "known_error": "In our tests on over 100 crystals, our DFT code's and VASP's mean charges of an element differed by 0.01 e in the median, and by about 0.3 e at most, in perchlorates, where our DFT code's match a calculation with all the electrons."}, "notes": ["Sites are numbered by element in the order of the structure's list, and are given only where an element's atoms differ by 0.05 e or more.", "A Bader charge is not an oxidation state: in a salt it's usually smaller, and in an alloy it also counts how the atoms share the space.", "Our own script averages the atoms' charges, and gives any maximum of the density on a bond between two like atoms of a non-metal or metalloid to those atoms.", "The remaining notes are on the crystal's structure and ground state.", "The gap in r²SCAN is typically 20 to 30% too narrow, by our tests."], "values": {"mean_charges_e": {"Ca": 1.52, "Cd": 1.01, "S": -1.39}, "charges_of_unlike_sites_e": {"S1": -1.52, "S2": -1.21, "S3": -1.42}, "mean_basin_volumes_Å3": {"Ca": 13.1, "Cd": 17.6, "S": 30.6}}, "structure": {"cell": {"a": 3.992, "c": 11.254}, "sites": [["Ca", "1a", 0, 0, 0], ["Ca", "2h", 0.5, 0.5, 0.2545], ["Cd", "1b", 0, 0, 0.5], ["S", "1c", 0.5, 0.5, 0], ["S", "1d", 0.5, 0.5, 0.5], ["S", "2g", 0, 0, 0.2549]], "relaxed_in": "r²SCAN", "starting_structure": "a calculated one from the Alexandria database"}, "ground_state": {"method": "r²SCAN", "program": "our DFT code", "energy_above_hull_meV_per_atom": 34, "magnetic_order": "none"}, "run_times": {"this_property": ["Our DFT code, r²SCAN single point with Bader charges (8 atoms, 200 k-points): 14 s on 4 vCPUs (Intel Xeon)."]}}